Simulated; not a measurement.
{"material": "amorphous Al₈₀Zr₂₀ oxide", "family": "silicate glasses and oxynitrides", "design": {"base": "Al", "second": "Zr", "second_percent": 20, "third": null, "third_percent": 0, "fourth": null, "fourth_percent": 0, "nitrogen": 0}, "nominal_atomic_percent": {"Al": 30.77, "O": 61.54, "Zr": 7.69}, "method": "One cell of this glass, which learned potentials quenched from the melt and DFT then relaxed. One cell's values scatter about the glass's. Springs kept the hot anions from pairing. So fast a quench leaves more disorder than a real glass has, and the composition may really crystallise or unmix. VASP then calculated the cells in r²SCAN+rVV10 at one k-point, without spin. A cell counts as relaxed if no force is over 0.15 eV/Å. A learned potential proposes how the ions follow a strain or a field, and directions in which it slides are pinned. That can leave one cell's modulus a fifth too high. The moduli are Voigt's averages, an upper bound. Neighbours are counted within 1.32 times the cation's usual distance to its three nearest anions, and their means are over the cations. The mean bond length averages each kind of bond's median. The formation energy is from the elements' crystals and molecules, whose runs had their own cutoff and k-meshes, with no correction. The electrons' responses are plain r²SCAN's. The spectrum is of independent electrons on a finer mesh, with the empty bands raised by HSE06's shift. Tauc's line is fitted where α is 30,000 to 200,000 per cm, and no gap is given where it ends well below the cells' lowest transitions. The index is at 633 nm, from ε∞ in a finite field, with that spectrum's dispersion.", "check_against_measurements": {"summary": "Against measurements on dense films and bulk glasses of oxides and oxynitrides, this method's mean error, and its root-mean-square error in a change, were: density 1% low and 5% (45 cases); Young's modulus 18% low and 21% (29 cases); index 1% high and 3% (34 cases); dielectric constant κ 3% low and 37% (76 cases); Tauc gap 13% low and 23% (31 cases, and 1 with no value). Over amorphous materials of all sorts, they were 1% high and 2% for 50 bond lengths, and 1% high and 13% for 53 coordination numbers. No formation energy or thermal conductivity was compared.", "properties": {"density": {"bar": "met", "least_change_taken_as_resolved": "12%"}, "Young's modulus": {"bar": "missed, with an error in a change of 21% (23% among films), against a bar of 11% and 64% for predicting no change", "least_change_taken_as_resolved": "26%"}, "refractive index": {"bar": "missed, with an error in a change of 4.1% among films, against a bar of 3.5% and 19% for predicting no change", "least_change_taken_as_resolved": "7%"}, "dielectric constant κ": {"bar": "missed, with an error in a change of 37% (45% among films), against a bar of 15% and 90% for predicting no change", "least_change_taken_as_resolved": "57%"}, "Tauc gap": {"bar": "missed, with an error in a change of 23%, against a bar of 9% and 39% for predicting no change", "least_change_taken_as_resolved": "26%"}, "mean bond length": {"bar": "missed, with an error in a change of 2.7% among films, against a bar of 2% and 22% for predicting no change", "least_change_taken_as_resolved": "4%"}, "mean coordination number": {"bar": "missed, with an error in a change of 13% (15% among films), against a bar of 10% and 69% for predicting no change", "least_change_taken_as_resolved": "17%"}}}, "atoms_in_the_cell": {"Al": 30, "O": 59, "Zr": 7}, "density_g_per_cm3": 3.868, "youngs_modulus_gpa": 163.34, "mean_coordination": 5.0, "mean_bond_length_angstrom": 1.891, "formation_energy_ev_per_atom": -3.323, "bulk_modulus_gpa": 134.433, "shear_modulus_gpa": 62.945, "failures": [], "structure_from_the_learned_potential": {"cubic_cell_side_angstrom": 10.093, "positions_angstrom": {"Al": [[9.922, 7.396, 7.774], [7.255, 7.52, 8.599], [5.685, 4.034, 1.902], [0.664, 0.32, 8.172], [6.475, 4.242, 4.378], [8.658, 6.855, 2.679], [6.703, 4.548, 7.172], [2.786, 4.075, 1.036], [2.35, 9.87, 3.07], [8.901, 5.408, 5.243], [5.554, 8.187, 1.425], [3.886, 8.951, 8.153], [2.084, 5.854, 8.567], [7.553, 8.421, 5.653], [3.187, 6.886, 2.654], [6.079, 6.763, 3.643], [0.088, 3.29, 9.663], [9.195, 9.443, 0.726], [1.301, 2.06, 2.333], [3.885, 2.672, 4.604], [4.911, 9.056, 4.769], [8.747, 3.827, 2.049], [1.914, 8.683, 0.419], [6.869, 0.221, 8.183], [3.867, 3.199, 7.781], [6.842, 1.431, 5.294], [7.08, 3.394, 9.537], [9.145, 0.294, 3.685], [7.015, 0.698, 1.022], [9.942, 6.383, 0.27]], "O": [[3.486, 9.154, 9.945], [7.665, 5.829, 3.991], [5.535, 5.003, 5.844], [2.666, 0.863, 1.671], [1.351, 7.208, 9.673], [3.968, 8.879, 6.277], [8.374, 0.315, 2.053], [0.507, 4.977, 9.255], [2.366, 9.956, 7.876], [6.991, 7.572, 2.357], [7.169, 3.5, 2.763], [10.072, 9.032, 7.236], [3.288, 2.293, 9.124], [10.083, 1.988, 8.478], [8.866, 7.136, 9.124], [8.527, 1.569, 4.747], [2.992, 4.722, 7.369], [5.333, 5.186, 3.231], [9.556, 7.885, 1.462], [10.047, 6.253, 3.972], [0.631, 0.552, 2.96], [4.593, 7.923, 3.351], [2.315, 5.304, 2.275], [0.729, 1.292, 6.304], [7.281, 8.781, 7.383], [4.376, 6.818, 1.236], [6.101, 7.779, 9.853], [3.671, 2.163, 6.322], [7.856, 10.002, 9.709], [5.574, 9.951, 1.505], [5.674, 2.591, 4.612], [8.651, 3.065, 0.465], [0.058, 3.343, 2.982], [8.859, 6.884, 6.297], [3.196, 5.07, 9.785], [0.143, 4.246, 5.704], [1.359, 3.029, 0.819], [6.484, 9.872, 4.958], [7.744, 4.038, 5.701], [6.058, 7.513, 5.243], [6.341, 4.724, 0.432], [9.059, 5.497, 1.553], [1.294, 6.709, 7.032], [2.328, 2.586, 3.708], [5.159, 0.133, 8.5], [7.349, 1.474, 7.025], [3.782, 0.381, 4.183], [4.204, 3.163, 1.59], [2.196, 8.318, 2.155], [2.481, 6.649, 4.523], [5.519, 3.713, 8.241], [8.1, 3.807, 8.124], [1.68, 9.249, 4.668], [0.586, 9.803, 9.949], [6.234, 2.007, 0.195], [6.505, 6.095, 8.006], [3.34, 4.375, 4.878], [8.941, 8.754, 4.46], [3.782, 7.053, 8.109]], "Zr": [[3.835, 6.036, 6.067], [9.254, 2.588, 6.584], [0.694, 7.704, 5.245], [5.003, 5.987, 9.535], [4.157, 1.081, 0.275], [2.55, 0.487, 5.996], [1.501, 4.544, 4.059]]}}, "structure_relaxed_by_dft": {"cubic_cell_side_angstrom": 10.089, "positions_angstrom": {"Al": [[9.916, 7.395, 7.77], [7.248, 7.519, 8.601], [5.681, 4.026, 1.9], [0.664, 0.326, 8.166], [6.481, 4.238, 4.374], [8.657, 6.85, 2.674], [6.71, 4.554, 7.165], [2.78, 4.076, 1.037], [2.342, 9.864, 3.072], [8.903, 5.411, 5.243], [5.541, 8.184, 1.435], [3.884, 8.947, 8.152], [2.082, 5.846, 8.558], [7.546, 8.413, 5.659], [3.181, 6.88, 2.655], [6.08, 6.756, 3.642], [0.086, 3.291, 9.659], [9.193, 9.45, 0.734], [1.295, 2.051, 2.326], [3.889, 2.662, 4.59], [4.909, 9.056, 4.763], [8.743, 3.822, 2.049], [1.911, 8.678, 0.422], [6.867, 0.225, 8.184], [3.873, 3.198, 7.775], [6.844, 1.434, 5.296], [7.069, 3.392, 9.527], [9.135, 0.293, 3.69], [7.006, 0.704, 1.029], [9.939, 6.38, 0.268]], "O": [[3.486, 9.141, 9.944], [7.666, 5.825, 3.991], [5.549, 4.995, 5.836], [2.656, 0.857, 1.67], [1.351, 7.204, 9.664], [3.971, 8.886, 6.276], [8.357, 0.306, 2.062], [0.509, 4.973, 9.246], [2.365, 9.946, 7.877], [6.989, 7.561, 2.351], [7.167, 3.497, 2.76], [10.076, 9.029, 7.231], [3.28, 2.294, 9.117], [10.077, 1.985, 8.486], [8.858, 7.12, 9.116], [8.532, 1.568, 4.755], [3.004, 4.722, 7.362], [5.338, 5.182, 3.226], [9.55, 7.883, 1.457], [10.044, 6.256, 3.964], [0.618, 0.546, 2.952], [4.599, 7.927, 3.338], [2.308, 5.305, 2.275], [0.741, 1.298, 6.318], [7.283, 8.782, 7.387], [4.367, 6.809, 1.235], [6.092, 7.781, 9.854], [3.682, 2.168, 6.315], [7.855, 10.008, 9.71], [5.566, 9.949, 1.503], [5.678, 2.587, 4.603], [8.644, 3.065, 0.464], [0.054, 3.334, 2.984], [8.849, 6.887, 6.296], [3.193, 5.063, 9.778], [0.149, 4.257, 5.704], [1.354, 3.03, 0.822], [6.482, 9.871, 4.966], [7.751, 4.033, 5.696], [6.045, 7.509, 5.242], [6.327, 4.721, 0.428], [9.06, 5.49, 1.55], [1.287, 6.696, 7.03], [2.322, 2.581, 3.707], [5.158, 0.131, 8.498], [7.346, 1.475, 7.026], [3.784, 0.383, 4.18], [4.196, 3.165, 1.595], [2.193, 8.311, 2.157], [2.493, 6.663, 4.523], [5.529, 3.7, 8.227], [8.102, 3.811, 8.122], [1.671, 9.26, 4.671], [0.587, 9.797, 9.945], [6.225, 2.008, 0.19], [6.491, 6.099, 8.001], [3.348, 4.371, 4.863], [8.932, 8.752, 4.467], [3.772, 7.054, 8.098]], "Zr": [[3.849, 6.035, 6.054], [9.257, 2.593, 6.591], [0.698, 7.705, 5.246], [4.995, 5.992, 9.53], [4.15, 1.073, 0.266], [2.562, 0.489, 5.999], [1.497, 4.526, 4.06]]}}, "run_times": ["melt and quench on the learned potential PET-MAD-S 1.6, 3 runs (99 atoms): 5,628 to 5,799 s each on 4 vCPUs (Intel Xeon).", "r²SCAN+rVV10 relaxation in VASP, 6 runs (96 to 99 atoms): 187 to 523 s each on 16 vCPUs (AMD EPYC).", "r²SCAN response to a field in VASP, 4 runs (96 to 99 atoms): 640 to 1,398 s each on 16 vCPUs (AMD EPYC, Intel Xeon).", "r²SCAN+rVV10 force constants in VASP, 4 runs (96 to 99 atoms): 363 to 1,020 s each on 16 vCPUs (AMD EPYC, Intel Xeon).", "r²SCAN+rVV10 elastic constants in VASP, 6 runs (96 to 99 atoms): 525 to 881 s each on 16 vCPUs (AMD EPYC, Intel Xeon).", "HSE06 levels in VASP, 4 runs (96 to 99 atoms): 138 to 170 s each on 16 vCPUs (AMD EPYC).", "r²SCAN optical spectrum in VASP, 4 runs (96 to 99 atoms): 312 to 599 s each on 16 vCPUs (AMD EPYC).", "melt and quench on the learned potential PET-MAD-S 1.6 (with VASP's single points, to correct its pressure), 3 runs (96 atoms): 6,686 to 6,760 s each on 4 vCPUs (AMD EPYC)."]}